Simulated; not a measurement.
{"property": "hyperfine couplings of a paramagnetic defect, as ESR and ENDOR would see them", "host": "wurtzite ZnO", "formula": "ZnO", "defect": "Ag on a site of Zn next to Sn on a site of Zn", "symbol": "Ag_Zn–Sn_Zn", "charge": 2, "spin_S": "1/2", "method": "Every coupling is calculated by DFT, and not measured, in the plane-wave PAW program VASP 6.6.1 (a patched build), with the tensors as in Szász, Hornos, Marsman and Gali (Phys. Rev. B 88, 075202). Each is under its method's name: the screened hybrid HSE06; DD-PBE0, an unscreened hybrid with a share of 1/ε∞ = 0.229 of exact exchange (with ε∞ from r²SCAN in our DFT code); the meta-GGA r²SCAN; or the GGA PBEsol. With less exact exchange a trapped carrier tends to spread further. The cell has 140 sites, on r²SCAN's lattice from our DFT code, with the Γ point alone, a cutoff of 400 eV and the PAW files Ag_sv_GW, O, Sn_d_GW and Zn_GW. The starting structure and the spin came from an earlier search over sites, shapes and spins, in r²SCAN and HSE06 in our DFT code. HSE06 relaxed it at that spin, aiming at forces under 0.05 eV/Å. Each method was then made self-consistent at that one structure and spin, from HSE06's orbitals. To show the one k-point's error, which is probably smaller in the hybrids, PBEsol was also run on a 2×2×2 Monkhorst–Pack mesh. The contact term includes VASP's perturbative term for the core's polarisation at Ag and O, which VASP finds with a GGA's potential in every method. It leaves out the frozen core's polarisation at Sn and Zn. The calculation is scalar-relativistic, with no spin–orbit coupling, and so has no g shift and no orbital term. It has no vibrations either. Nuclear spins, moments and abundances are from EasySpin's table, after Stone (IAEA INDC(NDS)-0658 and 0650). For Zn the quadrupole moment is from Stone's later table (INDC(NDS)-0833).", "lab_check": "For transition-metal guests' own nuclei, the method missed its check against 28 measured couplings: HSE06's median error in a coupling's size was 39%, with 8 within 30%. DD-PBE0's was 39%, r²SCAN's 51% and PBEsol's 48%. Even the 16 d³ and d⁵ ions of V to Fe, which have little orbital moment, were all too small in size in HSE06, by 30 to 57%. The 5 d⁷ and d⁸ ions of Co, Ni and Cu, whose orbital term is left out, were all too large, by 15 to 216%. For nuclei other than transition-metal guests' own, the method passed its check against 73 measured couplings of 45 centres: HSE06's median error in a coupling's size was 7%, with 65 within 30%. DD-PBE0's was 7%, r²SCAN's 10% and PBEsol's 19%. HSE06's median error in 16 measured quadrupole couplings' sizes was 8%, and 58 of 71 centres had the point group of their source's model. Signs weren't checked, and many of the measured values were read from abstracts or from others' tables. Another 8 measured centres have no finished calculation.", "known_error": "In tests in HSE06 on a few centres, the largest coupling of the atom with the most spin changed by up to 7% in a cell twice as large (5 centres, in SiC, AlN, Si₃N₄ and HfO₂), by up to 3% with a higher cutoff and finer grids (9 centres), and by under 1% when relaxed further (10). In the first two of those tests, weaker couplings changed by up to 11% and 6%. All of those were at the Γ point. For five more centres in smaller cells of InGaZnO₄, In₂O₃ and ZnO, three of them at a mean-value point, the higher cutoff and finer grids changed none by over 4%. In narrower gaps the spin reaches further, and the errors are larger: for Se⁺ in Si, in PBEsol, 512 sites on a mesh changed the nearest Si's coupling by about 20%, and a weaker one by over a factor of two. Each PAW file was tested on a few small radicals or free ions, against all-electron X2C in PySCF in the same functional, with the coupling's operator by our own code. Each isotope below has VASP's error in a for the worst test with s-like spin, and for the worst with pure p or d spin, whose a comes from polarisation alone, where there was such a test. Those errors are percentages of the all-electron HSE06 value, and a positive one lies on the side away from zero. With p or d spin, much of r²SCAN's and PBEsol's difference from HSE06 in a is this error in the core's treatment, so b and the atoms' spins compare the functionals more fairly. The field gradients weren't tested in that way. Quadrupole couplings of B, Zn, Ga, Ge and In may be somewhat off. Searching 61 defects again, with three times the random moves, found a lower state at 7 of their 183 stable charges (4%).", "definitions": "Couplings are for H = S·A·I, with the state's whole spin S, and include the sign of the isotope's magnetic moment. The isotropic part a is the contact term. The axial part b is half of the dipolar principal value of largest size, so an axial tensor has a + 2b along its axis and a − b across it. At g = 2, 28.0 MHz splits a line by 1 mT. Vzz is the electric field gradient's principal value of largest size, and η is |Vxx − Vyy|/|Vzz|. In the methods other than HSE06, b and Vzz are from the principal values whose axes lie nearest to HSE06's. An atom's spin is the net spin, in electrons, of all the space that is nearer to it than to any other atom, so a vacancy's is shared among its neighbours. The parts by angular momentum are those within its PAW sphere, which misses much of a diffuse orbital and can take in some of a neighbour's. Places are in Å from the defect's middle. They and the axes are in the Cartesian frame of the primitive cell below. A small v is a vacancy.", "notes": ["Spin lies in the d shell of Ag. Except in high-spin d⁵ and octahedral d³, the missing orbital term can change its couplings by up to a factor of three, or even their sign."], "structure_in_HSE06": {"in_words": "One Sn lies on a 4-fold site of Zn, with 5 O at 1.96 to 2.15 Å. One Ag lies 0.39 Å from a 4-fold site of Zn, with 4 O at 2.03 to 2.51 Å. Those two atoms are 3.24 Å apart. Of the host's other atoms, these have drawn apart: O–Zn from 1.98 to 3.27 Å.", "atoms_as_element_x_y_z_spin": ["Sn 0.72 0.58 1.33 0.00", "Ag -0.72 -0.58 -1.33 0.43", "O -0.94 -0.44 1.16 0.00", "O 0.69 2.55 1.10 0.00", "O 2.40 -0.46 1.05 0.00", "O -1.02 -2.53 -1.80 0.19", "O 0.73 0.55 3.38 0.00", "O 0.84 0.70 -0.81 0.08", "O -2.54 0.51 -1.70 0.22"]}, "spin_on_all_atoms_by_element": {"HSE06": {"Ag": 0.43, "O": 0.55, "Sn": 0.0, "Zn": 0.02}, "DD-PBE0": {"Ag": 0.42, "O": 0.55, "Sn": 0.0, "Zn": 0.03}, "r²SCAN": {"Ag": 0.35, "O": 0.59, "Sn": 0.0, "Zn": 0.06}, "PBEsol": {"Ag": 0.31, "O": 0.59, "Sn": 0.0, "Zn": 0.1}, "PBEsol on the mesh": {"Ag": 0.33, "O": 0.58, "Sn": 0.0, "Zn": 0.09}}, "isotopes": {"¹⁰⁷Ag": {"I": "1/2", "γ/2π_MHz/T": -1.731, "natural_abundance_percent": 51.839, "tests_on_radicals": {"with pure d spin": {"all_electron_a_in_HSE06_MHz": 108, "VASP's_error_percent": {"HSE06": 2}}, "with s-like spin": {"all_electron_a_in_HSE06_MHz": -1759, "VASP's_error_percent": {"HSE06": 1, "r²SCAN": 1, "PBEsol": 0}}, "VASP's_error_in_b_in_HSE06_percent": 1}}, "¹¹⁹Sn": {"I": "1/2", "γ/2π_MHz/T": -15.966, "natural_abundance_percent": 8.59, "tests_on_radicals": {"with s-like spin": {"all_electron_a_in_HSE06_MHz": -4108, "VASP's_error_percent": {"HSE06": -2, "r²SCAN": -3, "PBEsol": 4}}, "with pure p spin": {"all_electron_a_in_HSE06_MHz": -1134, "VASP's_error_percent": {"HSE06": -9, "r²SCAN": -22, "PBEsol": 8}}, "VASP's_error_in_b_in_HSE06_percent": 0}}, "¹⁷O": {"I": "5/2", "γ/2π_MHz/T": -5.774, "Q_barn": -0.0256, "natural_abundance_percent": 0.038, "tests_on_radicals": {"with s-like spin": {"all_electron_a_in_HSE06_MHz": -275, "VASP's_error_percent": {"HSE06": 3, "r²SCAN": 15, "PBEsol": 6}}, "with pure p spin": {"all_electron_a_in_HSE06_MHz": -58.8, "VASP's_error_percent": {"HSE06": 5, "r²SCAN": 69, "PBEsol": 19}}, "VASP's_error_in_b_in_HSE06_percent": 2}}, "⁶⁷Zn": {"I": "5/2", "γ/2π_MHz/T": 2.669, "Q_barn": 0.122, "natural_abundance_percent": 4.1, "tests_on_radicals": {"with s-like spin": {"all_electron_a_in_HSE06_MHz": 577, "VASP's_error_percent": {"HSE06": -2, "r²SCAN": -1, "PBEsol": 0}}, "VASP's_error_in_b_in_HSE06_percent": 3}}}, "about_the_shells": "No symmetry was imposed on the runs. The approximate point group has those of the crystal's operations that keep the nearby atoms within 0.07 Å (0.2 Å in a flexible network, if its bonds match), and the main spins and their couplings within 15%, in HSE06 or on a mesh if one was run. Spins and tensors are averaged over it, since the supercell and its k-point often have less symmetry than the defect. Where they split like nuclei by more than that, the group found is too low. A shell is the nuclei of one element that lie about as far from the defect's middle and whose principal values match within about 5% of the largest, by symmetry or by chance. Its values are their mean, and its place, neighbours and axis are those of one of them. Only the defect's own atoms, those with the most spin and the most strongly coupled are given, and none that lies nearly as close to the defect's image in the next cell. The values are for one frozen structure, whose spin can be gathered on fewer atoms than ESR finds. A real centre that hops or tunnels between like distortions shows their average, and one on another of the host's sites may differ.", "approximate_point_group": "C1", "shells": [{"nucleus": "¹⁰⁷Ag", "count": 1, "role": "the defect's own and the one with the most spin in HSE06", "place_Å": "-0.72 -0.58 -1.33", "neighbours": "4 O at 2.03 to 2.51 Å", "spin_on_each_atom": {"HSE06": 0.427, "DD-PBE0": 0.423, "r²SCAN": 0.352, "PBEsol": 0.309, "PBEsol on the mesh": 0.33}, "spin_in_its_sphere_in_HSE06": {"s": -0.003, "p": 0.005, "d": 0.405}, "isotropic_a_MHz": {"HSE06": 80.8, "DD-PBE0": 76.5, "r²SCAN": 50.5, "PBEsol": 9.98, "PBEsol on the mesh": 11.5}, "core's_part_of_a_in_HSE06_MHz": 15.8, "axial_b_MHz": {"HSE06": 27.5, "DD-PBE0": 27.2, "r²SCAN": 21.8, "PBEsol": 19.5, "PBEsol on the mesh": 20.7}, "principal_values_in_HSE06_MHz": [136, 65.7, 40.8], "axis_of_b_in_HSE06": "-0.26 -0.14 0.96"}, {"nucleus": "¹¹⁹Sn", "count": 1, "role": "the defect's own", "place_Å": "0.72 0.58 1.33", "from_the_nearest_atom_with_the_most_spin_Å": 3.24, "neighbours": "5 O at 1.96 to 2.15 Å", "spin_on_each_atom": {"HSE06": -0.001, "DD-PBE0": -0.001, "r²SCAN": -0.001, "PBEsol": -0.001, "PBEsol on the mesh": -0.001}, "spin_in_its_sphere_in_HSE06": {"s": -0.001, "p": -0.001}, "isotropic_a_MHz": {"HSE06": 26.7, "DD-PBE0": 26.7, "r²SCAN": 34.2, "PBEsol": 29.7, "PBEsol on the mesh": 31.8}, "axial_b_MHz": {"HSE06": 0.6, "DD-PBE0": 0.58, "r²SCAN": 0.66, "PBEsol": 0.48, "PBEsol on the mesh": 0.51}, "principal_values_in_HSE06_MHz": [27.9, 26.1, 26.0], "axis_of_b_in_HSE06": "-0.24 -0.14 0.96"}, {"nucleus": "¹⁷O", "count": 1, "place_Å": "-2.54 0.51 -1.70", "from_the_nearest_atom_with_the_most_spin_Å": 2.15, "neighbours": "3 Zn at 1.98 Å and 1 Ag at 2.15 Å", "spin_on_each_atom": {"HSE06": 0.225, "DD-PBE0": 0.223, "r²SCAN": 0.205, "PBEsol": 0.18, "PBEsol on the mesh": 0.185}, "spin_in_its_sphere_in_HSE06": {"s": 0.007, "p": 0.198}, "isotropic_a_MHz": {"HSE06": -46.9, "DD-PBE0": -45.2, "r²SCAN": -49.3, "PBEsol": -28.3, "PBEsol on the mesh": -27.0}, "core's_part_of_a_in_HSE06_MHz": 32.4, "axial_b_MHz": {"HSE06": -37.5, "DD-PBE0": -37.3, "r²SCAN": -33.7, "PBEsol": -28.6, "PBEsol on the mesh": -29.3}, "principal_values_in_HSE06_MHz": [-122, -9.42, -9.33], "axis_of_b_in_HSE06": "0.82 -0.55 0.18", "quadrupole_coupling_eQVzz/h_MHz": {"HSE06": -4.04, "DD-PBE0": -4.0, "r²SCAN": -3.35, "PBEsol": -2.88, "PBEsol on the mesh": -2.94}, "η_in_HSE06": 0.05}, {"nucleus": "¹⁷O", "count": 1, "place_Å": "-1.02 -2.53 -1.80", "from_the_nearest_atom_with_the_most_spin_Å": 2.03, "neighbours": "3 Zn at 1.95 to 2.00 Å and 1 Ag at 2.03 Å", "spin_on_each_atom": {"HSE06": 0.19, "DD-PBE0": 0.189, "r²SCAN": 0.172, "PBEsol": 0.149, "PBEsol on the mesh": 0.159}, "spin_in_its_sphere_in_HSE06": {"s": 0.005, "p": 0.164}, "isotropic_a_MHz": {"HSE06": -26.8, "DD-PBE0": -25.4, "r²SCAN": -30.7, "PBEsol": -11.2, "PBEsol on the mesh": -13.2}, "core's_part_of_a_in_HSE06_MHz": 27.4, "axial_b_MHz": {"HSE06": -31.8, "DD-PBE0": -31.6, "r²SCAN": -28.4, "PBEsol": -23.8, "PBEsol on the mesh": -25.2}, "principal_values_in_HSE06_MHz": [-90.4, 5.09, 5.0], "axis_of_b_in_HSE06": "-0.41 0.90 0.13", "quadrupole_coupling_eQVzz/h_MHz": {"HSE06": -3.28, "DD-PBE0": -3.26, "r²SCAN": -2.76, "PBEsol": -2.34, "PBEsol on the mesh": -2.45}, "η_in_HSE06": 0.2}, {"nucleus": "¹⁷O", "count": 1, "place_Å": "0.84 0.70 -0.81", "from_the_nearest_atom_with_the_most_spin_Å": 2.08, "neighbours": "2 Zn at 1.95 to 1.99 Å, 1 Ag at 2.08 Å and 1 Sn at 2.15 Å", "spin_on_each_atom": {"HSE06": 0.083, "DD-PBE0": 0.084, "r²SCAN": 0.085, "PBEsol": 0.081, "PBEsol on the mesh": 0.086}, "spin_in_its_sphere_in_HSE06": {"s": 0.002, "p": 0.071}, "isotropic_a_MHz": {"HSE06": -14.6, "DD-PBE0": -13.9, "r²SCAN": -16.9, "PBEsol": -6.83, "PBEsol on the mesh": -8.87}, "core's_part_of_a_in_HSE06_MHz": 11.9, "axial_b_MHz": {"HSE06": -14.4, "DD-PBE0": -14.4, "r²SCAN": -14.3, "PBEsol": -13.1, "PBEsol on the mesh": -13.7}, "principal_values_in_HSE06_MHz": [-43.4, -0.63, 0.07], "axis_of_b_in_HSE06": "0.98 -0.08 0.17", "quadrupole_coupling_eQVzz/h_MHz": {"HSE06": -0.72, "DD-PBE0": -0.73, "r²SCAN": -0.74, "PBEsol": -0.67, "PBEsol on the mesh": -0.74}, "η_in_HSE06": 0.88}, {"nucleus": "⁶⁷Zn", "count": 1, "place_Å": "0.68 -3.27 -1.05", "from_the_nearest_atom_with_the_most_spin_Å": 3.05, "neighbours": "4 O at 1.94 to 2.00 Å", "spin_on_each_atom": {"HSE06": 0.009, "DD-PBE0": 0.009, "r²SCAN": 0.014, "PBEsol": 0.017, "PBEsol on the mesh": 0.017}, "spin_in_its_sphere_in_HSE06": {"s": -0.002, "p": -0.001, "d": 0.01}, "isotropic_a_MHz": {"HSE06": -9.43, "DD-PBE0": -9.27, "r²SCAN": -10.5, "PBEsol": -6.9, "PBEsol on the mesh": -6.18}, "axial_b_MHz": {"HSE06": -1.34, "DD-PBE0": -1.39, "r²SCAN": -1.9, "PBEsol": -2.02, "PBEsol on the mesh": -2.05}, "principal_values_in_HSE06_MHz": [-12.1, -8.47, -7.71], "axis_of_b_in_HSE06": "-0.46 -0.25 0.85", "quadrupole_coupling_eQVzz/h_MHz": {"HSE06": -5.88, "DD-PBE0": -5.85, "r²SCAN": -5.25, "PBEsol": -5.21, "PBEsol on the mesh": -5.2}, "η_in_HSE06": 0.93}, {"nucleus": "⁶⁷Zn", "count": 1, "place_Å": "-2.52 2.37 -1.03", "from_the_nearest_atom_with_the_most_spin_Å": 3.47, "neighbours": "4 O at 1.96 to 1.98 Å", "spin_on_each_atom": {"HSE06": 0.004, "DD-PBE0": 0.005, "r²SCAN": 0.008, "PBEsol": 0.01, "PBEsol on the mesh": 0.01}, "spin_in_its_sphere_in_HSE06": {"s": -0.001, "d": 0.006}, "isotropic_a_MHz": {"HSE06": -5.86, "DD-PBE0": -5.75, "r²SCAN": -7.24, "PBEsol": -4.43, "PBEsol on the mesh": -5.15}, "axial_b_MHz": {"HSE06": -0.85, "DD-PBE0": -0.88, "r²SCAN": -1.31, "PBEsol": -1.38, "PBEsol on the mesh": -1.38}, "principal_values_in_HSE06_MHz": [-7.56, -5.71, -4.32], "quadrupole_coupling_eQVzz/h_MHz": {"HSE06": 1.68, "DD-PBE0": 1.68, "r²SCAN": 1.45, "PBEsol": 1.19, "PBEsol on the mesh": 1.28}, "η_in_HSE06": 0.91}, {"nucleus": "⁶⁷Zn", "count": 1, "place_Å": "-4.15 -0.43 -1.04", "from_the_nearest_atom_with_the_most_spin_Å": 3.44, "neighbours": "4 O at 1.96 to 1.98 Å", "spin_on_each_atom": {"HSE06": 0.002, "DD-PBE0": 0.003, "r²SCAN": 0.007, "PBEsol": 0.009, "PBEsol on the mesh": 0.009}, "spin_in_its_sphere_in_HSE06": {"s": -0.001, "p": -0.001, "d": 0.005}, "isotropic_a_MHz": {"HSE06": -6.02, "DD-PBE0": -5.91, "r²SCAN": -7.41, "PBEsol": -4.99, "PBEsol on the mesh": -5.44}, "axial_b_MHz": {"HSE06": -0.66, "DD-PBE0": -0.69, "r²SCAN": -1.15, "PBEsol": -1.27, "PBEsol on the mesh": -1.24}, "principal_values_in_HSE06_MHz": [-7.35, -5.74, -4.98], "axis_of_b_in_HSE06": "0.01 0.42 0.91", "quadrupole_coupling_eQVzz/h_MHz": {"HSE06": 2.36, "DD-PBE0": 2.34, "r²SCAN": 2.06, "PBEsol": 1.82, "PBEsol on the mesh": 1.89}, "η_in_HSE06": 0.74}], "agreement_between_methods": {"about": "Each is against HSE06. The overlap is 1 − Σ|s − s′|/Σ(|s| + |s′|) over all atoms, and is 1 where their spins are the same. The counts and the mean are over the shells above that have a principal value of 5 MHz or more in HSE06, and the mean is of the changes' sizes, in the principal value whose axis lies nearest to that of HSE06's largest. DD-PBE0 has nearly HSE06's share of exact exchange in this host, so their agreement is little test.", "DD-PBE0": {"overlap_of_the_atoms'_spins": 0.99, "shells_with_the_same_sign_of_a": "8 of 8", "same_strongest_shell": true, "mean_change_in_the_largest_principal_value_percent": 1}, "r²SCAN": {"overlap_of_the_atoms'_spins": 0.89, "shells_with_the_same_sign_of_a": "8 of 8", "same_strongest_shell": false, "mean_change_in_the_largest_principal_value_percent": 19}, "PBEsol": {"overlap_of_the_atoms'_spins": 0.8, "shells_with_the_same_sign_of_a": "8 of 8", "same_strongest_shell": false, "mean_change_in_the_largest_principal_value_percent": 22}}, "host_crystal": {"space_group": "P6_3mc", "primitive_cell_Å": ["3.2354 0.0000 0.0000", "-1.6177 2.8020 0.0000", "0.0000 0.0000 5.2115"], "supercell_matrix": [[2, 4, -1], [1, -3, -1], [-4, -3, -1]], "nearest_image_Å": 12.4}, "run_times": ["a rough start in PBEsol or PBEsol+U, an HSE06 relaxation, and the couplings in HSE06 and then in the three other methods, and in PBEsol on a mesh, in VASP (140 atoms): 7,423 s on 32 vCPUs (Intel Xeon)."]}